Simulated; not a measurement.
{"formula": "ZnInAl", "space_group": "P2_1/m", "property": "orbital make-up of the electronic states", "method": {"name": "r²SCAN, with Löwdin's projections of the states", "program": "our DFT code", "known_error": "In our tests on 61 crystals, our DFT code and VASP agreed within 0.05 eV on a centre and 1 point on a share nine times in ten, but another choice of orbitals often changes a share by 10 to 60% of itself, and typically moves a centre by 0.1 eV, or by 0.3 for an early metal's d and 0.7 for a metal's p."}, "notes": ["Our DFT code projects the states on free atoms' orbitals, made orthogonal by Löwdin's method, and our own script averages over energy, so counts and shares are approximate.", "A shell's centre is the mean energy of the middle 80% of its filled states, over all its element's atoms, and its marks are the means around their 10% and 90% points. Its count includes its share of the bonds, so a formally empty shell has one too.", "In our tests against measurement (in arXiv:1505.05245 and arXiv:2007.11150), r²SCAN put the d states of Zn and Cd 1.6 to 3.2 eV too high.", "Energies are from the Fermi level, and states are counted down to −17 eV. A shell may have gaps between its marks, so its centre is a mean and needn't be a level. Weight in a distant band can pull a mark far out, and the centre too.", "Densities of states are of both spins, and are converged to about 5%, except beside narrow peaks and in dips. Those at the Fermi level are averaged over about 0.1 eV, so beside a steep edge they take in its tail.", "The rest of the states lies in shells that aren't named, such as most elements' outer s, or in no orbital, as between the atoms. Most metals' empty p shells aren't projected on, so their neighbours' counts and shares take in part of that weight.", "These states are calculated without spin–orbit coupling, which would split In 5p."], "structure": {"cell": {"a": 5.059, "b": 3.99, "c": 6.091, "beta": 102.71}, "sites": [["Zn", "2e", 0.0968, 0.25, 0.3882], ["In", "2e", 0.7389, 0.25, 0.9425], ["Al", "2e", 0.5985, 0.25, 0.3871]], "relaxed_in": "r²SCAN", "starting_structure": "a calculated one from the Alexandria database"}, "values": {"filled_shells": {"Zn 3d": {"electrons_per_atom": 9.9, "centre_eV": -7.96, "lower_mark_eV": -8.3, "upper_mark_eV": -7.6}, "In 5s": {"electrons_per_atom": 1.3, "centre_eV": -4.89, "lower_mark_eV": -8.7, "upper_mark_eV": -1.0}, "In 5p": {"electrons_per_atom": 2.0, "centre_eV": -3.45, "lower_mark_eV": -8.1, "upper_mark_eV": -0.6}, "Al 3p": {"electrons_per_atom": 2.6, "centre_eV": -4.01, "lower_mark_eV": -8.2, "upper_mark_eV": -0.9}}, "states_at_the_fermi_level_per_eV_per_atom": 0.31, "mean_states_per_eV_per_atom_in_ranges_from_the_fermi_level": {"−1.5 to 0 eV": 0.35, "−0.3 to 0 eV": 0.33, "0 to 0.3 eV": 0.29, "0 to 1.5 eV": 0.35}, "shares_at_the_fermi_level_percent": {"In 5p": 35, "Al 3p": 25, "In 5s": 12, "Zn 3d": 1, "the rest": 27}, "states_at_the_fermi_level_per_eV_per_atom_of_its_element": {"Zn 3d": 0.01, "In 5s": 0.12, "In 5p": 0.33, "Al 3p": 0.23}}, "ground_state": {"method": "r²SCAN", "program": "our DFT code", "energy_above_hull_meV_per_atom": 73, "magnetic_order": "none"}, "notes_on_the_results": {"notes": ["Within 1.5 eV of the Fermi level the density of states, per eV and atom and averaged over about 0.1 eV, is highest (0.45) at the upper end of that range. Within 1.5 eV of the Fermi level it is lowest (0.28) at +0.30 eV."]}, "run_times": {"this_property": ["Our DFT code, r²SCAN single point with density of states (6 atoms, 378 k-points, 2,431-point k-mesh for the density of states): 12 s on 16 vCPUs (AMD EPYC)."]}}